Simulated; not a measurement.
{"formula": "Mn2RhAuN", "space_group": "P4/mmm", "property": "relaxed structure and formation energy", "method": {"name": "r²SCAN", "program": "dft", "known_error": "On magnetic metals in our tests, it missed measured formation enthalpies by 0.08 eV per atom and volumes by 2% on average. Its competing phases and elements may have used any of our builds. Put on one zero, their energies agreed within 0.13 meV per atom in nine of ten, but about one magnetic run in fifty ended in another state."}, "notes": ["A learned potential took the relaxation's first steps, and DFT finished it. No distortion of lower symmetry was looked for, except any that an order of spins or orbitals brings, so the crystal may be unstable against one.", "The values with spin–orbit coupling rest on a further run, with no atom moved and the spins started along c. All the others leave it out.", "The hull is built from a list of measured and predicted phases of these elements, in the same method. Most of those were relaxed by a learned potential and then loosely by DFT, which in a few left the potential's cell as it was.", "In our tests the cohesive energies of 22 transition metals missed by 0.4 eV per atom on average, and a compound carries its elements' errors in proportion.", "The states at the Fermi level are averaged over about 0.1 eV.", "Our list of phases has no other structure of this formula, so none was compared.", "r²SCAN can give a metal moments that are too large, or that the real one lacks, and can choose the wrong order.", "r²SCAN's large moments on Mn made several metals' volumes over 5% too large in our tests."], "structure": {"cell": {"a": 3.987, "c": 4.107}, "sites": [["Mn", "2e", 0, 0.5, 0.5], ["Rh", "1a", 0, 0, 0], ["Au", "1c", 0.5, 0.5, 0], ["N", "1b", 0, 0, 0.5]], "relaxed_in": "r²SCAN", "before_relaxation": {"source": "a calculated one from the Alexandria database", "space_group": "P4/mmm", "cell": {"a": 4.029, "c": 4.083}, "sites": [["Mn", "2e", 0, 0.5, 0.5], ["Rh", "1a", 0, 0, 0], ["Au", "1c", 0.5, 0.5, 0], ["N", "1b", 0, 0, 0.5]]}}, "values": {"formation_energy_eV_per_atom": -0.415, "energy_above_hull_meV_per_atom": 1, "cohesive_energy_eV_per_atom": 4.44, "band_gap_eV": 0.0, "states_at_fermi_level_per_eV_per_atom": 0.4, "unenhanced_sommerfeld_coefficient_mJ_per_K2_per_mol_of_atoms": 0.95, "density_g_per_cm3": 10.78, "volume_Å3_per_atom": 13.06, "magnetic_order": "antiferromagnetic", "kind_of_order_is_decided_in_this_method": true, "net_moment_μB_per_formula_unit": 0.0, "formation_energy_with_spin_orbit_eV_per_atom": -0.422, "band_gap_with_spin_orbit_eV": 0.0, "states_at_fermi_level_with_spin_orbit_per_eV_per_atom": 0.41, "dimensions_of_bonding": 3, "is_polar": false, "nearest_neighbours_Å": {"Mn–N": 1.99, "Rh–N": 2.05, "Rh–Au": 2.82}, "neighbours": {"Mn": "2 N at 1.99 Å (180° apart), 4 Mn at 2.82 Å, 4 Rh at 2.86 Å and 4 Au at 2.86 Å", "Rh": "2 N at 2.05 Å (180° apart), 4 Au at 2.82 Å and 8 Mn at 2.86 Å", "Au": "4 Rh at 2.82 Å and 8 Mn at 2.86 Å [cuboctahedron]", "N": "4 Mn at 1.99 Å and 2 Rh at 2.05 Å [NMn₄Rh₂ octahedron]"}, "shortest_distances_of_other_pairs_Å": {"Rh–Rh": 3.99, "Au–Au": 3.99}, "lowest_mixture_of_other_formulas": [{"formula": "MnN", "space_group": "Fm-3m", "share_of_atoms": 0.4, "formation_energy_eV_per_atom": -0.587, "structure_is_from": "the Materials Project"}, {"formula": "Mn2RhAu", "space_group": "I4/mmm", "share_of_atoms": 0.302, "formation_energy_eV_per_atom": -0.437, "structure_is_from": "our own calculations"}, {"formula": "MnAu4", "space_group": "I4/m", "share_of_atoms": 0.156, "formation_energy_eV_per_atom": -0.199, "structure_is_from": "the Materials Project"}, {"formula": "MnRh7", "space_group": "Fm-3m", "share_of_atoms": 0.142, "formation_energy_eV_per_atom": -0.129, "structure_is_by_analogy": true}], "energy_above_that_mixture_meV_per_atom": 1}, "notes_on_the_results": {"notes": ["The formation energy is relative to antiferromagnetic δ-Mn (lower in r²SCAN than its usual form), fcc Rh, fcc Au and N₂ molecules."]}, "run_times": {"relaxation_and_ground_state": ["The learned potential PET-OMat, first guess at the structure, which DFT may not use (5 atoms): 12 s on 4 vCPUs (AMD EPYC).", "r²SCAN single point, 11 runs (spin-polarised): from 4 s (5 atoms, 128 k-points) to 32 s (10 atoms, 648 k-points) on 4 vCPUs (AMD EPYC), summing to 3.3 min.", "r²SCAN single point, 2 runs (20 atoms, spin-polarised, light settings): 17 s (160 k-points) and 26 s (192 k-points) on 16 vCPUs (Intel Xeon).", "r²SCAN relaxation (5 atoms, 588 k-points, spin-polarised, 6 steps): 25 s on 4 vCPUs (AMD EPYC).", "r²SCAN relaxation, 3 runs (spin-polarised): from 13 s (5 atoms, 1,296 k-points, 4 steps) to 16 s (10 atoms, 7×7×7 k-mesh, 5 steps) on 16 vCPUs, summing to 42 s.", "r²SCAN single point with band energies (10 atoms, 648 k-points, bands at 164 k-points, spin-polarised): 12 s on 16 vCPUs (AMD EPYC).", "r²SCAN single point with density of states (10 atoms, 144 k-points, 1,152-point k-mesh for the density of states, spin-polarised): 9 s on 16 vCPUs (AMD EPYC).", "r²SCAN+SOC single point with density of states (10 atoms, 144 k-points, 1,152-point k-mesh for the density of states): 29 s on 16 vCPUs (AMD EPYC).", "Together these used 52 vCPU-minutes."]}}